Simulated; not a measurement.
{"formula": "La6YIn5", "space_group": "Cmmm", "property": "a calculation that gave no result", "of": {"calculation": "magnetocrystalline anisotropy", "settings": {"functional": "r2SCAN", "self-consistent": false}}, "method": {"name": "magnetocrystalline anisotropy, for the crystal as relaxed in r²SCAN", "program": "dft"}, "notes": ["The remaining notes are on the crystal's structure and ground state.", "r²SCAN can give a metal moments that are too large, or that the real one lacks, and can choose the wrong order."], "structure": {"cell": {"a": 5.222, "b": 16.279, "c": 8.939}, "sites": [["La", "4k", 0, 0, 0.2688], ["La", "8n", 0, 0.3222, 0.2473], ["Y", "2b", 0.5, 0, 0], ["In", "2c", 0.5, 0, 0.5], ["In", "4i", 0, 0.1419, 0], ["In", "4j", 0, 0.1674, 0.5]], "relaxed_in": "r²SCAN", "starting_structure": "a calculated one from the Alexandria database"}, "ground_state": {"method": "r²SCAN", "program": "dft", "energy_above_hull_meV_per_atom": 71, "magnetic_order": "ferromagnetic"}, "notes_on_the_results": {"notes": ["The anisotropy is not settled, since the spins' response to spin–orbit coupling could not be solved."]}, "run_times": {"this_calculation": ["r²SCAN single point with force-theorem magnetic anisotropy, stopped by an error (12 atoms, 144 k-points, spin-polarised): 51 s on 16 vCPUs (AMD EPYC)."]}}